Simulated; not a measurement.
{"formula": "CaFeSi2", "space_group": "P2_1/m", "property": "plasma frequency and Fermi velocity", "method": {"name": "r²SCAN", "program": "The DFT code and BoltzTraP2 26.3.1", "known_error": "In our tests on 28 metals, its plasma frequencies missed the measured ones by 13% in the median and were mostly too high, most of all in the magnets Fe and FeSn, at 1.7 and 2.6 times the measured."}, "notes": ["BoltzTraP2 interpolated the bands from 225 irreducible k-points. The sums over the Fermi surface are at 300 K, without spin–orbit coupling. The plasma frequency is Drude's, unscreened. All electrons are taken to have one mean free path λ, which isn't calculated. Correlations that make electrons heavier are left out.", "These are the figures of the magnetic order that is given, and can change much with that order.", "The remaining notes are on the crystal's structure and ground state.", "r²SCAN puts the magnetic metals Cr, Fe and Co too low in energy beside many of their compounds, so one that has been made can seem unstable, most of all where that element is among its competing phases.", "r²SCAN can give a metal moments that are too large, or that the real one lacks, and can choose the wrong order."], "values": {"plasma_frequency_eV": 2.44, "rms_fermi_velocity_1e5_m_per_s": 3.14, "resistivity_times_mean_free_path_1e-16_ohm_m2": 27.6, "lowest_plasma_frequency_eV": 1.64, "highest_plasma_frequency_eV": 3.35, "resistivity_times_mean_free_path_along_best_axis_1e-16_ohm_m2": 14.8, "resistivity_times_mean_free_path_along_worst_axis_1e-16_ohm_m2": 54.2}, "structure": {"cell": {"a": 4.464, "b": 3.803, "c": 8.22, "beta": 100.35}, "sites": [["Ca", "2e", 0.0717, 0.25, 0.1959], ["Fe", "2e", 0.3856, 0.25, 0.6135], ["Si", "2e", 0.4692, 0.25, 0.9096], ["Si", "2e", 0.8446, 0.25, 0.5243]], "relaxed_in": "r²SCAN", "starting_structure": "a calculated one from the Alexandria database"}, "ground_state": {"method": "r²SCAN", "program": "dft", "energy_above_hull_meV_per_atom": 41, "magnetic_order": "antiferromagnetic"}, "notes_on_the_results": {"notes": ["The plasma frequency is 3.35 eV along b, 1.99 at 2° from the normal to the bc plane and 1.64 at 2° from c, with a root mean square of 2.44. On their own k-mesh, these sums have 0.40 states per eV and atom at the Fermi level.", "The resistivity times λ is 14.8 × 10⁻¹⁶ Ω m² along b, 43.6 at 6° from the normal to the bc plane and 54.2 at 6° from c, with a harmonic mean of 27.6."]}, "run_times": {"this_property": ["r²SCAN single point with band energies, 3 runs (16 atoms, 330 k-points, spin-polarised): from 31 s (bands at 88 k-points) to 45 s (bands at 320 k-points) on 16 vCPUs (AMD EPYC), summing to 1.9 min.", "BoltzTraP2, band interpolation and Boltzmann transport, 2 runs (16 atoms, 14 bands): 4 s (225 irreducible k-points) and 5 s (88 irreducible k-points) on 4 vCPUs (AMD EPYC).", "Together these used 32 vCPU-minutes."]}}